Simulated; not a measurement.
{"formula": "Bi6TiV2O16", "space_group": "C2", "property": "electric field gradients and quadrupole couplings", "method": {"name": "r²SCAN", "program": "dft", "known_error": "In our tests on 74 crystals, 83 quadrupole couplings of various elements lay typically 10% from the measured ones, and within 25% four times in five, though small ones can be far off."}, "notes": ["The gradients are for atoms at rest. Vzz is the tensor's principal value of largest size. A coupling is the size of eQVzz/h, for the isotope's tabulated quadrupole moment Q (Stone, IAEA, INDC(NDS)-0833, 2021, and for Bi arXiv:2503.19488). A site's number counts its element's sites in the structure's order. The gradients are calculated with harder PAW data than usual, which can change the gradients at elements other than Bi by about a tenth.", "Spin–orbit coupling is left out, which can move the gradients at and beside Bi. In our tests it moved some heavy elements' by next to nothing, and Bi's in Bi₂Se₃ by over half."], "caution": "Some of these results are doubtful; see the notes after them.", "structure": {"cell": {"a": 15.642, "b": 5.554, "c": 11.473, "beta": 133.17}, "sites": [["Bi", "4c", 0.0059, 0, 0.3481], ["Bi", "4c", 0.164, 0.4983, 0.6794], ["Bi", "4c", 0.1757, 0.5588, 0.0157], ["Ti", "2a", 0, 0.966, 0], ["V", "4c", 0.1341, 0.4544, 0.2794], ["O", "2b", 0, 0.2461, 0.5], ["O", "2b", 0, 0.7611, 0.5], ["O", "4c", 0.0443, 0.6943, 0.1606], ["O", "4c", 0.0575, 0.1956, 0.1632], ["O", "4c", 0.1468, 0.4368, 0.4359], ["O", "4c", 0.1468, 0.7355, 0.8224], ["O", "4c", 0.1473, 0.915, 0.0664], ["O", "4c", 0.1499, 0.2307, 0.8182], ["O", "4c", 0.263, 0.4749, 0.3267]], "relaxed_in": "r²SCAN", "starting_structure": "a guess, made by putting other elements into another crystal's structure, and relaxing or resizing it with learned potentials"}, "values": {"sites": {"Bi1": {"Vzz_1e21_V_per_m2": -31.8, "asymmetry": 0.44, "Vzz_axis": "at 48° to its shortest bond (to O)", "isotope": "209Bi", "quadrupole_coupling_size_MHz": 324, "highest_NQR_line_MHz": 53.2}, "Bi2": {"Vzz_1e21_V_per_m2": -17.1, "asymmetry": 0.72, "Vzz_axis": "at 40° to its shortest bond (to O)", "isotope": "209Bi", "quadrupole_coupling_size_MHz": 175, "highest_NQR_line_MHz": 27.8}, "Bi3": {"Vzz_1e21_V_per_m2": -48.1, "asymmetry": 0.35, "Vzz_axis": "at 50° to its shortest bond (to O)", "isotope": "209Bi", "quadrupole_coupling_size_MHz": 490, "highest_NQR_line_MHz": 80.9}, "Ti": {"Vzz_1e21_V_per_m2": -7.65, "asymmetry": 0.13, "isotope": "49Ti", "quadrupole_coupling_size_MHz": 45.7, "highest_NQR_line_MHz": 9.77}, "V": {"Vzz_1e21_V_per_m2": -3.59, "asymmetry": 0.88, "isotope": "51V", "quadrupole_coupling_size_MHz": 4.51, "highest_NQR_line_MHz": 0.887}, "O1": {"Vzz_1e21_V_per_m2": -1.73, "asymmetry": 0.4, "isotope": "17O", "quadrupole_coupling_size_MHz": 1.07, "highest_NQR_line_MHz": 0.312}, "O2": {"Vzz_1e21_V_per_m2": -2.49, "asymmetry": 0.79, "isotope": "17O", "quadrupole_coupling_size_MHz": 1.54, "highest_NQR_line_MHz": 0.422}, "O3": {"Vzz_1e21_V_per_m2": -2.48, "asymmetry": 0.89, "isotope": "17O", "quadrupole_coupling_size_MHz": 1.53, "highest_NQR_line_MHz": 0.412}, "O4": {"Vzz_1e21_V_per_m2": 2.91, "asymmetry": 0.11, "isotope": "17O", "quadrupole_coupling_size_MHz": 1.8, "highest_NQR_line_MHz": 0.538}, "O5": {"Vzz_1e21_V_per_m2": -2.05, "asymmetry": 0.38, "isotope": "17O", "quadrupole_coupling_size_MHz": 1.27, "highest_NQR_line_MHz": 0.37}, "O6": {"Vzz_1e21_V_per_m2": -4.99, "asymmetry": 0.64, "isotope": "17O", "quadrupole_coupling_size_MHz": 3.09, "highest_NQR_line_MHz": 0.867}, "O7": {"Vzz_1e21_V_per_m2": 3.14, "asymmetry": 0.68, "isotope": "17O", "quadrupole_coupling_size_MHz": 1.94, "highest_NQR_line_MHz": 0.542}, "O8": {"Vzz_1e21_V_per_m2": -4.37, "asymmetry": 0.79, "isotope": "17O", "quadrupole_coupling_size_MHz": 2.7, "highest_NQR_line_MHz": 0.74}, "O9": {"Vzz_1e21_V_per_m2": -1.19, "asymmetry": 0.77, "isotope": "17O", "quadrupole_coupling_size_MHz": 0.737, "highest_NQR_line_MHz": 0.202}}}, "ground_state": {"method": "r²SCAN", "program": "dft", "energy_above_hull_meV_per_atom": 0, "magnetic_order": "none"}, "notes_on_the_results": {"notes": ["By Löwdin's projections, Bi1's p orbital along the axis of Vzz holds 0.62 electrons, and the two across it 0.50 each on average; Bi2's p orbital along the axis of Vzz holds 0.56 electrons, and the two across it 0.51 each on average; Bi3's p orbital along the axis of Vzz holds 0.64 electrons, and the two across it 0.51 each on average. These counts move charge from anions to cations, so they compare only between sites with like neighbours, and to about 0.03 electron. In our tests an imbalance of under 0.2 electron followed the gradient poorly.", "Where the asymmetry is near 1, Vzz's sign and axis say little.", "The remaining notes are on the crystal's structure and ground state.", "Without spin–orbit coupling, a wide gap in r²SCAN of an oxide of Bi is typically within about 10% of the measured edge of absorption."]}, "run_times": {"this_property": ["r²SCAN single point with electric field gradients (25 atoms, 120 k-points, 800 eV cutoff): 51 s on 16 vCPUs (AMD EPYC).", "r²SCAN single point (25 atoms, 120 k-points): 34 s on 16 vCPUs (AMD EPYC).", "Together these used 23 vCPU-minutes."]}}